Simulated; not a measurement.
{"material": "amorphous SiO₂/largely crystalline HfO₂ with an oxide layer of 75% Ga and 25% Y", "family": "dipole layers between amorphous silica and largely crystalline hafnia", "design": {"dopant": "Ga", "codopant": "Y", "share": 25}, "added_cations_1e14_per_cm2": {"Ga": 5.44, "Y": 1.81}, "method": "Learned potentials made this structure. NEP89 quenched the two films, and PET-MAD relaxed them, and then, with every mass set to 25 u, melted the middle of the stack at 5000 K, held it at 3200 K for 4.5 ps, cooled it to 1400 K in 9 ps and then to 100 K, and relaxed it. r²SCAN at 500 eV (PAW, Γ point, dipole correction) then relaxed it for up to 12 steps, towards 0.12 eV/Å. Atoms tagged 0 stayed where the potentials put them, and those tagged 2 moved as one body. The undoped stacks' and crystalline oxides' values were calculated beforehand in the DFT code, with the same PAW files. A threshold shift is the vacuum step of a blank, which is the same stack with a layer of HfO₂, less this stack's.", "check_against_measurements": "This method missed its check: for six elements, differences between mean shifts were 0.32 V off, where 0.25 was allowed and predicting no change gives 0.44. That supports a large change's direction, and not its size. The other quantities are unchecked. No measured shift was compared for Ga. Measured with Y alone, in other stacks: −0.14 V for 0.1 nm of its oxide, and −0.22 V for 0.7 nm (Zheng et al., IEEE Transactions on Electron Devices, 2022).", "limits": "There is no silicon channel, gate metal or fixed charge, and the layer was put at the interface by hand. The potentials have no explicit long-range electrostatics. PET-MAD's energies favour large dipoles more than r²SCAN's do, so it probably exaggerates differences between layers. The slab's free faces can set its gap. The melt's height is fixed by an assumed volume for each oxide, which the added thickness mostly repeats.", "note": "This is one small glass. Its step scatters from glass to glass by 0.6 to 1.2 V, depending on the layer, so only the mean of many is a prediction. A state's shares are as the DFT code divides it among the atoms, and another division would give other shares.", "zero_of_the_shifts": "The blank only adds HfO₂ to HfO₂, which should shift nothing, yet its vacuum step lies 0.26 ± 0.05 V from that of the stack with no layer, for an unknown cause. So the zero of these shifts is unsure by about that much, and those from the blank were mostly more negative than the measured ones. This layer's mean shift is negative from the blank and positive from the stack with no layer, so the calculation doesn't show which way it moves a threshold.", "threshold_shift_of_all_cells_V": {"mean": -0.03, "standard_error": 0.063, "cells": 128, "mean_from_the_stack_with_no_layer": 0.234}, "r2SCAN": {"vacuum_step_hafnia_less_silica_eV": -1.36, "slab_gap_eV": 4.138, "highest_filled_state_shares": {"O": 0.96, "Si": 0.0, "Hf": 0.03, "Y": 0.0, "Ga": 0.01}, "lowest_empty_state_shares": {"O": 0.42, "Si": 0.01, "Hf": 0.54, "Y": 0.01, "Ga": 0.03}, "threshold_shift_V": -0.224, "largest_force_left_eV_per_angstrom": 0.067, "dopants": {"Ga": {"effective_coordination_number": 4.18, "oxygen_bond_angstrom": 1.866, "share_of_its_oxygens_on_Si": 0.52, "share_of_its_oxygens_on_Hf": 0.62}, "Y": {"effective_coordination_number": 4.78, "oxygen_bond_angstrom": 2.26, "share_of_its_oxygens_on_Si": 0.6, "share_of_its_oxygens_on_Hf": 0.5}}, "Si_O_Si_bridges": 40, "oxygens_on_one_Si": 16, "O_O_bonds": 0}, "structure_from_the_learned_potentials": {"cell_angstrom": [10.5, 10.5, 29.0], "elements": "O O Si O O O O Si O O O Si O O O Si O Si Si O O O O O O O Si O Si Si O O O Si O O Si O Si O Si O O O O Si O O Si O Si O O O O Si O O Si O O Si Si O O Si Si O Si Si O O O Hf O Hf O Hf Hf Hf Hf Hf O O O O O Hf O O O O O O O Hf O Hf O Hf O Hf O O Hf O Hf O Hf O O O Hf O O O O Hf O O O O O Hf O Hf Hf O O O Hf O Hf O O O O Hf O Hf O O O O O O Y O O Ga Ga O O O O Ga O O O O Ga Ga Y Ga", "tags": "01110110011110011111010011011001010100000110011000001100011110110000110111122212122222121112121122212221112212111122212212121121121111112222212111111111111111111111", "positions_angstrom": [[8.967, 6.445, 8.404], [8.393, 8.593, 12.779], [1.421, 1.87, 11.048], [5.13, 6.468, 10.168], [9.405, 0.626, 8.29], [10.281, 4.18, 12.79], [9.134, 4.82, 10.469], [9.169, 3.607, 6.535], [5.308, 5.463, 5.576], [5.278, 4.052, 14.836], [6.098, 7.469, 12.488], [4.723, 6.839, 16.863], [4.517, 5.478, 12.753], [7.286, 8.563, 8.167], [1.901, 3.538, 7.816], [8.28, 10.252, 12.565], [8.476, 0.1, 10.97], [1.993, 4.312, 9.21], [9.62, 10.476, 9.769], [2.782, 9.425, 9.883], [4.008, 9.13, 7.656], [3.558, 4.73, 9.374], [6.119, 5.39, 8.008], [0.86, 5.498, 9.077], [4.624, 10.092, 11.542], [3.626, 2.557, 16.742], [3.455, 10.267, 8.652], [8.042, 3.17, 12.456], [3.222, 9.243, 11.453], [6.698, 5.622, 6.457], [3.082, 10.198, 5.494], [0.406, 0.796, 10.356], [2.336, 0.606, 7.828], [7.676, 7.321, 12.046], [7.866, 4.524, 6.11], [1.08, 1.898, 12.667], [9.377, 0.523, 6.663], [7.292, 7.122, 6.101], [1.704, 3.716, 6.214], [3.676, 7.601, 5.361], [1.979, 0.696, 6.233], [2.135, 9.696, 12.536], [8.203, 5.918, 12.595], [3.804, 6.419, 7.54], [4.608, 0.813, 9.174], [4.235, 5.219, 14.346], [5.447, 2.121, 11.528], [8.884, 2.026, 6.21], [8.414, 7.812, 9.078], [9.402, 3.874, 8.12], [4.685, 5.792, 8.732], [0.396, 0.261, 6.085], [1.401, 3.333, 10.363], [2.953, 1.44, 11.024], [2.661, 4.949, 5.651], [9.754, 5.168, 9.025], [0.123, 4.007, 5.852], [0.653, 2.587, 16.18], [9.776, 3.508, 16.074], [3.521, 7.688, 11.802], [7.729, 7.431, 10.468], [7.172, 8.71, 6.533], [8.894, 4.542, 12.052], [9.043, 2.453, 15.017], [8.358, 9.813, 6.164], [4.127, 9.036, 6.04], [3.829, 6.07, 5.958], [2.122, 2.226, 5.657], [4.798, 6.729, 11.749], [4.537, 1.071, 10.808], [5.762, 9.239, 5.867], [9.638, 8.862, 9.436], [5.246, 5.356, 17.368], [5.758, 1.368, 19.545], [9.465, 0.607, 17.547], [3.886, 9.488, 22.105], [0.384, 5.607, 23.584], [2.133, 1.651, 23.208], [2.088, 8.72, 18.824], [7.381, 4.244, 22.115], [5.777, 5.066, 19.369], [2.134, 6.904, 23.213], [9.124, 5.654, 21.633], [7.386, 8.052, 23.639], [9.122, 0.403, 21.621], [0.384, 8.05, 23.635], [3.924, 1.767, 20.091], [0.383, 4.241, 22.11], [7.174, 9.676, 19.944], [10.474, 1.716, 19.759], [9.358, 6.017, 17.911], [5.636, 8.374, 21.824], [5.827, 3.125, 18.436], [2.132, 5.653, 21.629], [5.818, 8.066, 16.974], [9.512, 7.486, 16.523], [7.381, 2.799, 23.637], [7.383, 9.49, 22.105], [9.13, 3.128, 21.821], [9.462, 6.742, 19.628], [9.133, 8.374, 21.821], [0.382, 9.489, 22.106], [7.378, 0.357, 23.579], [0.12, 4.589, 19.998], [9.803, 0.528, 15.642], [0.623, 9.718, 19.957], [9.129, 1.653, 23.207], [5.632, 3.127, 21.823], [2.037, 1.325, 19.681], [5.635, 5.656, 21.631], [6.54, 6.9, 19.363], [3.906, 9.08, 19.959], [9.119, 3.144, 19.35], [5.366, 0.076, 18.078], [3.885, 0.354, 23.578], [2.135, 3.124, 21.818], [0.384, 2.797, 23.63], [9.18, 10.456, 19.35], [5.631, 0.404, 21.619], [3.884, 8.048, 23.635], [7.574, 4.378, 20.038], [2.134, 8.374, 21.821], [3.598, 7.323, 17.974], [5.635, 6.903, 23.217], [8.784, 9.344, 15.672], [4.135, 0.612, 16.373], [5.631, 1.65, 23.208], [1.903, 5.178, 17.218], [3.864, 4.784, 19.97], [0.375, 0.356, 23.578], [5.673, 8.656, 19.026], [5.87, 1.607, 15.883], [1.988, 5.198, 19.317], [0.934, 8.626, 17.22], [0.997, 7.031, 19.501], [7.825, 1.631, 19.609], [7.38, 5.607, 23.595], [9.132, 6.904, 23.217], [3.88, 2.796, 23.637], [3.884, 4.24, 22.112], [2.13, 0.401, 21.625], [1.935, 3.18, 18.859], [3.883, 5.606, 23.587], [3.81, 1.174, 14.314], [2.701, 4.785, 14.585], [9.442, 0.55, 13.392], [5.922, 2.077, 13.614], [10.132, 4.97, 15.536], [6.921, 0.061, 13.388], [9.714, 2.453, 13.186], [5.349, 3.326, 16.625], [4.486, 6.613, 15.24], [3.573, 9.288, 15.748], [0.791, 7.344, 15.119], [7.982, 6.953, 15.478], [1.332, 5.623, 15.393], [1.155, 0.001, 15.043], [8.944, 3.453, 17.436], [9.104, 8.438, 18.61], [2.526, 0.192, 18.11], [2.22, 0.664, 13.601], [2.06, 3.319, 17.038], [6.846, 8.54, 14.911], [1.828, 8.829, 15.604]]}, "structure_after_r2SCAN": {"cell_angstrom": [10.5, 10.5, 29.0], "elements": "O O Si O O O O Si O O O Si O O O Si O Si Si O O O O O O O Si O Si Si O O O Si O O Si O Si O Si O O O O Si O O Si O Si O O O O Si O O Si O O Si Si O O Si Si O Si Si O O O Hf O Hf O Hf Hf Hf Hf Hf O O O O O Hf O O O O O O O Hf O Hf O Hf O Hf O O Hf O Hf O Hf O O O Hf O O O O Hf O O O O O Hf O Hf Hf O O O Hf O Hf O O O O Hf O Hf O O O O O O Y O O Ga Ga O O O O Ga O O O O Ga Ga Y Ga", "tags": "01110110011110011111010011011001010100000110011000001100011110110000110111122212122222121112121122212221112212111122212212121121121111112222212111111111111111111111", "positions_angstrom": [[8.967, 6.445, 8.404], [8.452, 8.688, 12.736], [1.467, 1.866, 10.987], [5.14, 6.562, 10.104], [9.405, 0.626, 8.29], [10.334, 4.276, 12.636], [9.063, 4.873, 10.435], [9.169, 3.607, 6.535], [5.308, 5.463, 5.576], [5.484, 4.25, 14.697], [6.131, 7.591, 12.445], [4.816, 7.011, 16.719], [4.644, 5.531, 12.629], [7.286, 8.563, 8.167], [1.901, 3.538, 7.816], [8.333, 10.341, 12.483], [8.49, 0.147, 10.886], [2.0, 4.326, 9.197], [9.661, 10.464, 9.738], [2.789, 9.461, 9.907], [4.008, 9.13, 7.656], [3.563, 4.745, 9.39], [6.119, 5.39, 8.008], [0.86, 5.498, 9.077], [4.685, 10.129, 11.52], [3.914, 2.792, 16.576], [3.455, 10.267, 8.652], [8.061, 3.275, 12.438], [3.278, 9.291, 11.465], [6.698, 5.622, 6.457], [3.082, 10.198, 5.494], [0.468, 0.754, 10.336], [2.336, 0.606, 7.828], [7.708, 7.406, 12.047], [7.866, 4.524, 6.11], [1.141, 1.981, 12.596], [9.377, 0.523, 6.663], [7.292, 7.122, 6.101], [1.704, 3.716, 6.214], [3.676, 7.601, 5.361], [1.979, 0.696, 6.233], [2.259, 9.77, 12.603], [8.23, 6.007, 12.608], [3.804, 6.419, 7.54], [4.608, 0.813, 9.174], [4.364, 5.339, 14.226], [5.543, 2.179, 11.392], [8.884, 2.026, 6.21], [8.414, 7.812, 9.078], [9.402, 3.874, 8.12], [4.685, 5.792, 8.732], [0.396, 0.261, 6.085], [1.399, 3.313, 10.301], [3.016, 1.482, 11.057], [2.661, 4.949, 5.651], [9.754, 5.168, 9.025], [0.123, 4.007, 5.852], [0.915, 2.835, 15.987], [10.028, 3.722, 15.865], [3.553, 7.733, 11.796], [7.741, 7.461, 10.47], [7.172, 8.71, 6.533], [8.899, 4.643, 12.021], [9.259, 2.627, 14.875], [8.358, 9.813, 6.164], [4.127, 9.036, 6.04], [3.829, 6.07, 5.958], [2.122, 2.226, 5.657], [4.862, 6.825, 11.685], [4.596, 1.101, 10.783], [5.762, 9.239, 5.867], [9.661, 8.85, 9.42], [5.479, 5.591, 17.186], [6.187, 1.649, 19.304], [9.71, 0.902, 17.35], [4.292, 9.839, 21.859], [0.79, 5.958, 23.339], [2.539, 2.003, 22.962], [2.372, 9.016, 18.582], [7.787, 4.595, 21.869], [6.162, 5.348, 19.126], [2.54, 7.255, 22.967], [9.53, 6.005, 21.387], [7.792, 8.403, 23.394], [9.527, 0.755, 21.376], [0.789, 8.401, 23.39], [4.352, 2.072, 19.846], [0.789, 4.592, 21.864], [7.546, 10.023, 19.71], [10.878, 2.03, 19.479], [9.727, 6.278, 17.694], [6.042, 8.725, 21.578], [6.24, 3.396, 18.196], [2.538, 6.004, 21.384], [5.854, 8.284, 16.829], [9.739, 7.75, 16.339], [7.787, 3.15, 23.392], [7.789, 9.841, 21.859], [9.536, 3.479, 21.575], [9.816, 7.015, 19.412], [9.538, 8.725, 21.575], [0.788, 9.84, 21.861], [7.784, 0.708, 23.333], [0.526, 4.922, 19.749], [9.998, 0.731, 15.466], [0.977, 10.027, 19.728], [9.535, 2.004, 22.961], [6.038, 3.478, 21.578], [2.458, 1.705, 19.435], [6.041, 6.007, 21.386], [6.886, 7.188, 19.086], [4.269, 9.33, 19.69], [9.53, 3.475, 19.133], [5.733, 0.343, 17.859], [4.291, 0.705, 23.332], [2.541, 3.476, 21.572], [0.79, 3.148, 23.385], [9.548, 10.765, 19.148], [6.036, 0.756, 21.374], [4.29, 8.4, 23.39], [7.989, 4.733, 19.797], [2.54, 8.725, 21.575], [3.652, 7.352, 17.846], [6.041, 7.254, 22.972], [8.94, 9.58, 15.55], [4.367, 0.835, 16.212], [6.037, 2.001, 22.962], [2.102, 5.439, 16.933], [4.26, 5.105, 19.749], [0.781, 0.708, 23.332], [6.046, 8.962, 18.831], [6.12, 1.797, 15.672], [2.417, 5.59, 19.009], [1.208, 8.887, 17.002], [1.322, 7.358, 19.323], [8.222, 1.976, 19.446], [7.786, 5.958, 23.349], [9.538, 7.256, 22.971], [4.286, 3.148, 23.392], [4.29, 4.592, 21.866], [2.536, 0.753, 21.379], [2.363, 3.543, 18.627], [4.289, 5.958, 23.341], [3.973, 1.408, 14.173], [2.837, 4.854, 14.414], [9.508, 0.66, 13.258], [6.104, 2.276, 13.449], [10.306, 5.168, 15.25], [6.984, 0.175, 13.295], [9.81, 2.556, 13.048], [5.653, 3.512, 16.438], [4.514, 6.752, 15.111], [3.788, 9.502, 15.587], [0.976, 7.567, 14.895], [8.125, 7.194, 15.436], [1.493, 5.832, 15.142], [1.342, 0.218, 14.929], [9.218, 3.724, 17.234], [9.42, 8.715, 18.41], [2.867, 0.503, 17.881], [2.398, 0.862, 13.494], [2.346, 3.603, 16.773], [6.979, 8.782, 14.864], [2.056, 9.026, 15.346]]}, "run_times": ["melt and quench of 2 cells with the learned potential PET-MAD, 64 runs (164 atoms): 2,656 to 9,174 s each on 4 vCPUs (AMD EPYC, Intel Xeon).", "r²SCAN relaxation, 128 runs (164 atoms): 116 to 869 s each on 16 vCPUs (AMD EPYC, Intel Xeon).", "HSE06 single point, 4 runs (164 atoms): 796 to 1,583 s each on 16 vCPUs (Intel Xeon)."]}